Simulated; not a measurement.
{"formula": "Sc4CuGa3", "space_group": "R-3m", "property": "electric field gradients and quadrupole couplings", "method": {"name": "r²SCAN", "program": "dft", "known_error": "In our tests on 74 crystals, 83 quadrupole couplings of various elements lay typically 10% from the measured ones, and within 25% four times in five, though small ones can be far off."}, "notes": ["The gradients are for atoms at rest. Vzz is the tensor's principal value of largest size. A coupling is the size of eQVzz/h, for the isotope's tabulated quadrupole moment Q (Stone, IAEA, INDC(NDS)-0833, 2021). A site's number counts its element's sites in the structure's order."], "caution": "Some of these results are doubtful; see the notes after them.", "values": {"sites": {"Sc1": {"Vzz_1e21_V_per_m2": -0.58, "asymmetry": 0.0, "isotope": "45Sc", "quadrupole_coupling_size_MHz": 3.09, "highest_NQR_line_MHz": 0.662}, "Sc2": {"Vzz_1e21_V_per_m2": 0.78, "asymmetry": 0.0, "isotope": "45Sc", "quadrupole_coupling_size_MHz": 4.15, "highest_NQR_line_MHz": 0.889}, "Cu": {"Vzz_1e21_V_per_m2": 0.23, "asymmetry": 0.0, "Vzz_axis": "along c (towards a neighbouring Sc)", "isotope": "63Cu", "quadrupole_coupling_size_MHz": 1.24, "highest_NQR_line_MHz": 0.619}, "Ga1": {"Vzz_1e21_V_per_m2": -0.37, "asymmetry": 0.0, "isotope": "69Ga", "quadrupole_coupling_size_MHz": 1.54, "highest_NQR_line_MHz": 0.772}, "Ga2": {"Vzz_1e21_V_per_m2": 1.07, "asymmetry": 0.0, "isotope": "69Ga", "quadrupole_coupling_size_MHz": 4.41, "highest_NQR_line_MHz": 2.21}}}, "structure": {"cell": {"a": 4.688, "c": 23.058}, "sites": [["Sc", "6c", 0, 0, 0.1235], ["Sc", "6c", 0, 0, 0.3738], ["Cu", "3a", 0, 0, 0], ["Ga", "3b", 0, 0, 0.5], ["Ga", "6c", 0, 0, 0.2525]], "relaxed_in": "r²SCAN", "starting_structure": "a calculated one from the Alexandria database"}, "ground_state": {"method": "r²SCAN", "program": "dft", "energy_above_hull_meV_per_atom": 48, "magnetic_order": "none"}, "notes_on_the_results": {"notes": ["At Cu, a coarser mesh of k-points changes the gradient by 7%.", "By Löwdin's projections, Cu's d orbitals hold 9.70 electrons, and dxy + dx²−y² − (dxz + dyz)/2 − dz² is 0.00, with z along the axis of Vzz. These counts move charge from anions to cations, so they compare only between sites with like neighbours, and to about 0.03 electron. A positive imbalance makes Vzz more positive, but uneven p orbitals, which aren't counted, often outweigh it.", "At Sc1, Sc2, Ga1 and Ga2, a coarser mesh of k-points may change the gradient by up to a quarter, or by 0.04 × 10²¹ V/m² where it is small."]}, "run_times": {"this_property": ["r²SCAN single point with electric field gradients, 2 runs (8 atoms): 10 s (1,372 k-points) and 17 s (2,916 k-points) on 16 vCPUs (AMD EPYC).", "r²SCAN single point (8 atoms, 784 k-points): 25 s on 4 vCPUs (AMD EPYC).", "Together these used 8.9 vCPU-minutes."]}}